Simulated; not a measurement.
{"formula": "HfZr3S8", "space_group": "R-3m", "property": "Seebeck coefficient against doping and temperature", "of": {"carriers": "holes"}, "method": {"name": "Boltzmann equation at a constant relaxation time, on r²SCAN's bands with spin–orbit coupling and without rVV10", "program": "The DFT code and BoltzTraP2 26.3.1", "known_error": "In our only tests with gaps over 1 eV in r²SCAN, on three oxides and TiCoSb, whose gaps reach 2.2 eV, it fell short of all 14 measured coefficients, typically by a third."}, "notes": ["BoltzTraP2 interpolated the bands from 498 k-points that symmetry leaves distinct, and misses further points near the edges by about 2 meV.", "Each mass is that of one parabolic band with as many holes and the same conductivity or Seebeck coefficient. Those are of the holes alone, and count the undoped crystal's own among them.", "The values without an axis are for grains of all orientations side by side.", "While one sign of carrier conducts, the coefficient depends on how the relaxation time changes with energy, and not on its length. The second set of values has scattering in proportion to the density of states, which in doped crystals missed measurements by more, nearly always falling short, and sometimes had the wrong sign.", "Doping only moves the Fermi level in the static crystal's bands, which is crude at 10²¹ per cm³. Phonon drag and polarons are left out, and whether the crystal can be so doped or so heated isn't calculated.", "The remaining notes are on the crystal's structure and ground state.", "The gap in r²SCAN+rVV10 is typically 20 to 30% too narrow, by our tests."], "caution": "Some of these results are doubtful; see the notes after them.", "values": {"net_doping_per_cm3": [1e+18, 1e+19, 1e+20, 1e+21], "seebeck_coefficient_microvolt_per_K": {"300 K": [608, 410, 213, 59], "600 K": [680, 482, 285, 110], "900 K": [601, 527, 332, 147]}, "seebeck_coefficient_with_scattering_by_density_of_states_microvolt_per_K": {"300 K": [599, 401, 204, 34], "600 K": [656, 457, 259, 74], "900 K": [513, 490, 295, 105]}, "seebeck_coefficient_by_axis_microvolt_per_K": {"a": {"300 K": [630, 432, 238, 84], "600 K": [722, 524, 328, 142], "900 K": [562, 569, 374, 178]}, "c": {"300 K": [600, 401, 202, 35], "600 K": [654, 456, 257, 73], "900 K": [639, 491, 293, 104]}}, "conductivity_over_relaxation_time_1e18_per_ohm_m_s": {"300 K": [0.03, 0.3, 3.0, 29], "600 K": [0.03, 0.3, 3.0, 29], "900 K": [0.033, 0.29, 2.9, 28]}, "conductivity_over_relaxation_time_by_axis_1e18_per_ohm_m_s": {"a": {"300 K": [0.013, 0.13, 1.3, 21], "600 K": [0.017, 0.17, 1.7, 23], "900 K": [0.024, 0.2, 2.1, 24]}, "c": {"300 K": [0.065, 0.65, 6.3, 45], "600 K": [0.055, 0.55, 5.4, 41], "900 K": [0.051, 0.47, 4.6, 36]}}, "undoped_seebeck_coefficient_microvolt_per_K": {"600 K": -212, "900 K": -143}, "undoped_seebeck_coefficient_with_scattering_by_density_of_states_microvolt_per_K": {"600 K": -497, "900 K": -280}, "undoped_seebeck_coefficient_by_axis_microvolt_per_K": {"a": {"600 K": -569, "900 K": -337}, "c": {"600 K": 370, "900 K": 235}}, "undoped_conductivity_over_relaxation_time_1e18_per_ohm_m_s": {"600 K": 0.00026, "900 K": 0.018}, "undoped_conductivity_over_relaxation_time_by_axis_1e18_per_ohm_m_s": {"a": {"600 K": 0.00024, "900 K": 0.017}, "c": {"600 K": 0.00029, "900 K": 0.018}}, "undoped_carriers_of_each_sign_per_cm3": {"600 K": 3500000000000000.0, "900 K": 2.4e+17}, "fermi_level_below_the_valence_band_top_eV": {"300 K": [-0.13, -0.07, 0.0, 0.15], "600 K": [-0.3, -0.18, -0.05, 0.14], "900 K": [-0.48, -0.31, -0.12, 0.12]}, "conductivity_mass_in_electron_masses": {"300 K": [0.93, 0.93, 0.94, 0.97], "600 K": [0.95, 0.95, 0.95, 0.97], "900 K": [0.97, 0.97, 0.97, 1.0]}, "seebeck_mass_in_electron_masses": {"300 K": [2.4, 2.4, 2.3, 2.0], "600 K": [2.1, 2.1, 2.1, 2.0], "900 K": [2.0, 2.0, 2.0, 2.0]}, "highest_power_factor_over_relaxation_time_1e10_W_per_m_K2_s": {"300 K": 14, "600 K": 35, "900 K": 61}, "doping_at_that_power_factor_per_cm3": {"300 K": 2e+20, "600 K": 6e+20, "900 K": 1e+21}, "seebeck_coefficient_at_that_power_factor_microvolt_per_K": {"300 K": 165, "600 K": 139, "900 K": 147}, "gap_of_these_bands_eV": 1.12}, "structure": {"cell": {"a": 7.334, "c": 18.008}, "sites": [["Hf", "3a", 0, 0, 0], ["Zr", "9e", 0.5, 0, 0], ["S", "6c", 0, 0, 0.2533], ["S", "18h", 0.1653, 0.8347, 0.0798]], "relaxed_in": "r²SCAN+rVV10", "starting_structure": "a calculated one from the Alexandria database"}, "ground_state": {"method": "r²SCAN+rVV10", "program": "dft", "energy_above_hull_meV_per_atom": 8, "magnetic_order": "none"}, "notes_on_the_results": {"notes": ["The undoped crystal's own electrons and holes change the coefficient by 10 μV/K or more up to 10¹⁸ per cm³ at 900 K, and the second set's often at heavier doping and lower temperature too. Those values hang on the gap, and on giving electrons and holes the same relaxation time. r²SCAN usually makes a gap too narrow. HSE06 gives these bands a gap of 1.60 eV.", "The bands have a gap of 1.12 eV, against a gap of 1.12 eV without spin–orbit coupling.", "Within 0.3 eV of their top, the valence bands have maxima at a point near k = (0.13, 0.12, 0) (one valley), at Γ (one valley, 0.06 eV lower) and at Γ (one valley, 0.19 eV lower). Here k is in the reciprocal axes of the conventional cell. Valleys with a barrier of under 15 meV between them count as one.", "The undoped values hang on the gap, and the coefficient above all on the assumption that electrons and holes have the same relaxation time. At 600 K they hold only for a perfect crystal, since a real one's defects can outnumber so few carriers. At 600 K the coefficient can be tens of μV/K off, since the sums count no state over 18 kT from the Fermi level. At 300 K the gap is too wide for the sums to give them.", "The highest power factor is sought among the dopings of 10¹⁷ to 10²¹ per cm³ that give the coefficient the carriers' own sign, and leave the Fermi level within 0.5 eV of the gap. At 900 K it is still rising at one of those limits.", "The remaining notes are on the crystal's structure and ground state.", "The crystal's relaxation began in space group C2/m with 12 atoms in the primitive cell, and ended within 0.03 Å of the higher symmetry of space group R-3m."]}, "run_times": {"this_property": ["r²SCAN single point, 2 runs (12 atoms): 11 s (3×3×3 k-mesh) and 15 s (5×5×5 k-mesh) on 4 vCPUs (AMD EPYC).", "r²SCAN single point with band energies (12 atoms, 3×3×3 k-mesh, bands at 78 k-points): 9 s on 16 vCPUs (AMD EPYC).", "r²SCAN single point with band energies (12 atoms, 3×3×3 k-mesh, bands at 14 k-points): 11 s on 4 vCPUs (AMD EPYC).", "r²SCAN+SOC single point with band energies, 3 runs (12 atoms, 3×3×3 k-mesh): from 14 s (bands at 39 k-points) to 50 s (bands at 229 k-points) on 16 vCPUs (AMD EPYC), summing to 1.9 min.", "BoltzTraP2, band interpolation and Boltzmann transport (12 atoms, 11 bands, 498 irreducible k-points): 7 s on 4 vCPUs (AMD EPYC).", "BoltzTraP2, band interpolation and search for valleys (12 atoms, 11 bands, 498 irreducible k-points): 4 s on 4 vCPUs (AMD EPYC).", "Together these used 36 vCPU-minutes."]}}